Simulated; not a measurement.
{"formula": "PtRhSnO6", "space_group": "P4_2nm", "property": "magnetic ground state among collinear orders", "method": {"name": "r²SCAN", "program": "dft", "known_error": "On insulators without a U in our tests, it told rightly whether a magnet has a net moment or is an antiferromagnet in 124 of 135, missed measured ordered moments by 0.4 μB on average, and gave an order to 9 of 22 that really have none. Its competing phases and elements may have used any of our builds. Put on one zero, their energies agreed within 0.13 meV per atom in nine of ten, but about one magnetic run in fifty ended in another state."}, "notes": ["The moments are spins alone, and a site's is that within a sphere whose radius is about 0.4 of its atom's shortest bond. That holds only a third to three quarters of a 4d or 5d ion's spin.", "A label such as O2 counts that element's sites, in the structure's order.", "The values with spin–orbit coupling rest on a further run, with no atom moved and the spins started along c. All the others leave it out.", "The magnetic orders were compared without spin–orbit coupling, which is strong on Rh, and can change which is lowest."], "caution": "Some of these results are doubtful; see the notes after them.", "values": {"magnetic_order": "antiferromagnetic", "kind_of_order_is_decided_in_this_method": false, "net_moment_μB_per_formula_unit": 0.0, "site_moments_μB": {"Rh": [0.4, -0.4], "O2": [0.04, -0.04], "O3": [0.09, -0.09]}, "with_spin_orbit": {"sizes_of_spin_moments_μB": {"Rh": 0.39}}, "without_it_on_the_same_k_points": {"sizes_of_spin_moments_μB": {"Rh": 0.4}}, "list_of_orders": [{"order": "the ground state's order (spins opposed in all of the Rh–Rh pairs at 4.59 Å and half at 5.76 Å)", "energy_meV_per_magnetic_atom": -0.7}, {"order": "parallel spins", "energy_meV_per_magnetic_atom": 0}, {"order": "spins opposed in 1/4 of the Rh–Rh pairs at 4.59 Å and 1/4 at 5.76 Å", "energy_meV_per_magnetic_atom": 2.9}, {"order": "spins opposed in none of the Rh–Rh pairs at 4.59 Å and half at 5.76 Å", "energy_meV_per_magnetic_atom": 3.0}]}, "structure": {"cell": {"a": 4.592, "c": 9.511}, "sites": [["Pt", "2a", 0, 0, 0], ["Rh", "2a", 0, 0, 0.3359], ["Sn", "2a", 0, 0, 0.6669], ["O", "4c", 0.1866, 0.1866, 0.1681], ["O", "4c", 0.1942, 0.1942, 0.4991], ["O", "4c", 0.1967, 0.1967, 0.8362]], "relaxed_in": "r²SCAN", "starting_structure": "a calculated one from the Alexandria database"}, "ground_state": {"method": "r²SCAN", "program": "dft", "energy_above_hull_meV_per_atom": 48}, "notes_on_the_results": {"notes": ["By their coarse meshes of k-points, the list's energies can be several meV off.", "The magnetic order is undecided, since the lowest states are too close to rank with confidence. One of them has a net moment of 1.0 μB per formula unit, and the values are for another. Spins are opposed in all of the Rh–Rh pairs at 4.59 Å and in half at 5.76 Å. The spins form (111) layers 1.5 Å apart, two up and two down.", "This is the lowest state found from nine collinear starts. The list's distances and energies, per Rh, are from rougher runs with fewer k-points, on the structure relaxed from parallel spins. With the full k-points, and relaxed only where that promised a gain, this state lies 0.6 meV per Rh below parallel spins. Relaxing this order promised next to no gain, so its structure is the one to which the parallel start relaxed. The gap depends on the order: in r²SCAN and on the same k-points, another state, with a net moment of 1.0 μB per formula unit, has a gap that is 0.12 eV narrower. The list leaves out further states, from +5.4 up.", "The ground state's band edges weren't searched for again with spin–orbit coupling, so its gap with that may be too wide.", "Without a U, the gap in r²SCAN of a compound with moments on an open d shell can be several times too narrow."]}}